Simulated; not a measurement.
{"reaction": "[Zn(H₃SiO₄)(H₂O)₅]⁺ + H₃SiO₄⁻ ⇌ [Zn(H₃SiO₄)₂(H₂O)₃] + 2 H₂O", "what": "Binding of H₃SiO₄⁻, to give Zn(II) with 2 × silicate, at a net charge of 0", "ligand": {"name": "silicate", "as_a_neutral_molecule": "H₄SiO₄", "SMILES_without_its_movable_protons,_and_with_its_donors_numbered": "[O-:1][Si]([O-:2])([O-:3])[O-:4]"}, "about": "An equilibrium in water at 25 °C and infinite dilution, of the sort that decides what wet etches, cleans and polishes dissolve and keep in solution. A complex here has one central atom, and is given in its lowest form found, with whatever number of bound waters that has. Ions and ligands are crossed to fill series, so many of these species would really precipitate, polymerise or react further, or form too slowly to be seen, and none of that is considered.", "series": ["Binding of H₃SiO₄⁻, to give M(II) with 2 × silicate, at a net charge of 0", "Binding of L, with a charge of −1, to give Zn(II) with 2 × L, at a net charge of 0", "Binding of H₃SiO₄⁻, to give Zn(II) with n × silicate, at a net charge of +2 − n"], "method": {"solvent": "There are two models of the water, both inside a continuum. The fuller one gives each solute 12 explicit outer waters, beyond any that are bound to its centre. The other has no outer waters. The continuum has no hydrogen bonds, and hydrates small or highly charged ions too weakly, so without outer waters a reaction that neutralises charge is often too favourable by many powers of ten.", "structures": "The learned potential OrbMol-v2, with a cheap continuum and corrections from DFT, searched the number of bound waters, the donors, the protons' places, the shape and the conformation. The lowest forms were then relaxed in B3LYP-D4 by PySCF, in C-PCM water with SMD's radii, with def2-SVP on H to F, def2-TZVP on heavier atoms (less the main groups' f functions), and diffuse functions on N, chalcogens and halogens. They were ranked by their free energy in ωB97M-V, the main method, less 8 kJ/mol for each bound water, which is our estimate of its gain from outer waters. The lowest was given outer waters, as were any close second and any likely form with one or two more bound waters, which may last only among outer ones. The lowest of those was then taken, by that method and the potential's vibrations, or by DFT's own where those were in doubt. It's used in every method. The model with no outer waters uses the form from which that cluster was begun, which needn't be its own lowest. Except under its clusters, a species is described below as it is with no outer waters.", "outer_waters": "The learned potential searched about 250 arrangements of the outer waters on that form, and B3LYP-D4 relaxed the whole of the likeliest cluster in which the solute keeps its protons and ligands. Its vibrations are from one-sided differences of DFT's forces, less the potential's estimate of their anharmonic error. A solute X has the chemical potential of X(H₂O)₁₂, less that of (H₂O)₁₂ at a twelfth of the liquid's concentration. One minimum so stands for the liquid's many arrangements. Bound waters may come off as it relaxes, which leaves more than 12 outer ones, and those further ones are subtracted at water's own chemical potential. The solute's conformation isn't searched again among the waters, so it may keep an inner hydrogen bond that they would really open. A free ligand, or an ion with only water's ligands, usually has the mean of two or three independent searches. Any CCSD(T) value with outer waters is ωB97M-V's, plus what CCSD(T) changes in the reaction without them, in which each proton is for this counted as H₃O⁺ less H₂O. There is none if a species has another form among the waters.", "free_energies": "All methods share the terms for nuclear motion: a rigid rotor with B3LYP-D4's unscaled harmonic vibrations, from differences of its forces, with Grimme's free-rotor entropy for modes under about 100 cm⁻¹. Small imaginary wavenumbers, which waters' nearly free turns often give, count as real. The terms include the spin's multiplicity and the symmetry number, which for a complex and its clusters is that of its donors on the nearest ideal polyhedron, halved if it's chiral and its ligand isn't. A linear complex has the whole molecule's, if that is larger. Other forms, conformers and orbital degeneracy aren't counted. Solutes are at 1 mol/L, and water is the pure liquid.", "energies": "Final energies are single points by PySCF, in the def2-TZVPD basis with density fitting, in SMD's continuum of water at 25 °C, with SMD18's radii for Br and I and at least 2 Å for each metal. Elements past Kr have def2's scalar-relativistic core potentials, and there is no other relativity, no spin–orbit coupling and no counterpoise correction. The second continuum is C-PCM, with 1.2 times the van der Waals radii (1.32 Å for H, and at least 2.4 Å for metals) and no surface tensions. The values in a vacuum are on the same structures. There most ions with two or more negative charges don't bind their last electrons, which only the basis holds in.", "water": "With outer waters, a water molecule's chemical potential is the step from (H₂O)₁₂ to (H₂O)₁₃, by the means of about 16 searches of each. Without them, it's that of one molecule in the continuum, at 55.34 mol/L.", "properties": "Charges, spins and Wiberg's bond orders are of ωB97M-V's orbitals in SMD, in intrinsic atomic orbitals that are built on the free atoms' Hartree–Fock orbitals. The frontier levels are that calculation's too, where the lowest empty one is often a diffuse state, and the dipole is about the centre of mass.", "tests": "Of 464 species that were searched again with twice the starts, 13 came out over 14 kJ/mol lower with outer waters, which is 2.5 powers of ten in a constant, and 13 as much higher. The largest fall was 25 kJ/mol. Of 925 searches of outer waters on ions that had several, 1 ended over 25 kJ/mol above their middle one, or the lower of two. Such a stray is left out, but wouldn't be noticed in a complex with a ligand, which nearly always has only one. In 189 reactions with no outer waters, ωB97M-V/def2-QZVPPD was 2.9 kJ/mol from the main method on average (4.2% of their free energies' mean size). In 189 reactions with no outer waters, ωB97M-V by Psi4 was 0.9 kJ/mol from the main method on average (1.3% of their free energies' mean size).", "runs": "The runs below include those on rival forms, whose warnings needn't apply to the forms that are used."}, "results": [{"model": "with 12 outer waters", "equation": "[Zn(H₃SiO₄)(H₂O)₅]⁺ + H₃SiO₄⁻ ⇌ [Zn(H₃SiO₄)₂(H₂O)₃] + 2 H₂O", "known_error": "Against 553 binding constants that were measured, or follow from measured constants, ωB97M-V's values with 12 outer waters were 2.5 powers of ten off on average (50% of their mean size), with a mean error of +1.8. The other methods' average misses were: PBE0-D3(BJ) 3.3, r²SCAN-D4 2.9, CCSD(T) 2.5 (on 131). Between like-charged cases that differ only in the ion or the ligand, the 2741 changes were off by 67% of their measured mean size, and 92% of the 1754 of a power of ten or more had the right sign. Within one oxidation state, the 2708 changes were off by 67% of their measured mean size, and 92% of the 1736 of a power of ten or more had the right sign. The check of ωB97M-V, whose marks were 2 powers of ten, 50% and 85%, was missed. For the 270 with a ligand that we class, like this one, as binding by one donor, the mean error was +0.3, with a standard deviation of 1.9. For the 47 with this case's charges, the mean error was +0.0, with a standard deviation of 2.1. For the 45 with this ion, the mean error was +2.7, with a standard deviation of 2.1. For the 5 with this ligand, the mean error was −0.6, with a standard deviation of 1.7.", "scatter": "Independent searches of one solute's outer waters scatter by about 6 kJ/mol, which here is a standard deviation of about 1.5 in the value.", "log₁₀ K of binding": {"ωB97M-V": 2.8, "PBE0-D3(BJ)": 4.4, "r²SCAN-D4": 2.3}, "agreement": "The 3 methods agree in sign, and span 2.1, or 75% of ωB97M-V's value. They share the structures and the model of the water, whose errors aren't in that spread."}, {"model": "with no outer waters", "equation": "[Zn(H₃SiO₄)(H₂O)₅]⁺ + H₃SiO₄⁻ ⇌ [Zn(H₃SiO₄)₂(H₂O)₃] + 2 H₂O", "known_error": "Against 553 binding constants that were measured, or follow from measured constants, ωB97M-V's values with no outer waters were 9.3 powers of ten off on average (185% of their mean size), with a mean error of +9.3. The other methods' average misses were: PBE0-D3(BJ) 10.0, r²SCAN-D4 10.1, LC-ωPBE-D3(BJ) 10.4, CCSD(T) 9.1 (on 188). Between like-charged cases that differ only in the ion or the ligand, the 2741 changes were off by 121% of their measured mean size, and 93% of the 1754 of a power of ten or more had the right sign. Within one oxidation state, the 2708 changes were off by 120% of their measured mean size, and 93% of the 1736 of a power of ten or more had the right sign. The check of ωB97M-V, whose marks were 2 powers of ten, 50% and 85%, was missed. For the 270 with a ligand that we class, like this one, as binding by one donor, the mean error was +6.9, with a standard deviation of 5.1. For the 47 with this case's charges, the mean error was +7.4, with a standard deviation of 4.2. For the 45 with this ion, the mean error was +8.0, with a standard deviation of 5.3. For the 5 with this ligand, the mean error was +8.7, with a standard deviation of 4.0.", "log₁₀ K of binding": {"ωB97M-V": 8.9, "PBE0-D3(BJ)": 9.8, "r²SCAN-D4": 9.1, "LC-ωPBE-D3(BJ)": 10.4}, "agreement": "The 4 methods agree in sign, and span 1.5, or 17% of ωB97M-V's value. They share the structures and the model of the water, whose errors aren't in that spread.", "in_another_continuum": {"ωB97M-V in C-PCM": 11.9}}], "free_energy's_parts_kJ_per_mol": {"ωB97M-V energy in a vacuum": -388.6, "ωB97M-V SMD solvation": 343.8, "B3LYP-D4 nuclear motion, with spin and symmetry": -6.0, "total with no outer waters": -50.7, "ωB97M-V change to the model with outer waters": 34.5, "total with 12 outer waters": -16.2}, "species": [{"species": "[Zn(H₃SiO₄)(H₂O)₅]⁺", "spin": "singlet", "coordination_number": 6, "shape": "octahedral", "opposite_each_other": ["H₂O and H₂O", "H₂O and H₂O", "H₂O and O of H₃SiO₄"], "bonds_to_the_centre": [{"donor": "O of H₃SiO₄", "B3LYP-D4_lengths_Å": [1.988], "ωB97M-V_bond_orders": [0.17]}, {"donor": "H₂O", "B3LYP-D4_lengths_Å": [2.15, 2.156, 2.166, 2.187, 2.187], "ωB97M-V_bond_orders": [0.11, 0.1, 0.1, 0.1, 0.1]}], "ωB97M-V_charges_e": {"Zn": 1.57, "H₃SiO₄": -0.78, "H₂O, on average": 0.04}, "the_ligands'_movable_protons_are_on": {"O": 3}, "most_positive_proton": {"on": "O", "ωB97M-V_charge_e": 0.432, "B3LYP-D4_bond_length_Å": 0.971}, "ωB97M-V_levels_eV": {"highest filled": -10.61, "lowest empty": 0.343}, "ωB97M-V_dipole_D": 9.07, "ωB97M-V_SMD_solvation_energy_kJ_per_mol": -335.2, "B3LYP-D4_zero_point_energy_kJ_per_mol": 447.2, "symmetry_number": 4, "searched": {"relaxations by the learned potential": 660, "constitutions ranked by DFT": 50, "forms that DFT began to relax": 10}, "other_forms": [{"form": "[Zn(H₃SiO₄)(H₂O)₄]⁺", "spin": "singlet", "shape": "trigonal bipyramidal", "donors": {"O of H₃SiO₄": 1, "H₂O": 4}, "the_ligands'_movable_protons_are_on": {"O": 3}, "free_energy_above_it_with_no_outer_waters_kJ_per_mol": {"ωB97M-V": 6.4, "PBE0-D3(BJ)": 2.8, "r²SCAN-D4": 9.5, "LC-ωPBE-D3(BJ)": 0.5}}], "its_clusters_with_outer_waters": [{"hydrogen_bonds_given_to_the_outer_waters": 9, "hydrogen_bonds_taken_from_them": 7, "ωB97M-V_charge_on_them_e": 0.26, "B3LYP-D4_bonds_to_the_centre_Å": {"O of H₃SiO₄": [2.019], "H₂O": [2.118, 2.178, 2.184, 2.196, 2.199]}, "ωB97M-V_chemical_potential_less_that_with_no_outer_waters_kJ_per_mol": -17.6}]}, {"species": "H₃SiO₄⁻", "spin": "singlet", "the_ligands'_movable_protons_are_on": {"O": 3}, "most_positive_proton": {"on": "O", "ωB97M-V_charge_e": 0.409, "B3LYP-D4_bond_length_Å": 0.968}, "ωB97M-V_most_negative_donor's_charge_e": -1.24, "ωB97M-V_levels_eV": {"highest filled": -9.673, "lowest empty": 0.75}, "ωB97M-V_dipole_D": 2.56, "ωB97M-V_SMD_solvation_energy_kJ_per_mol": -328.1, "B3LYP-D4_zero_point_energy_kJ_per_mol": 118.1, "symmetry_number": 3, "searched": {"relaxations by the learned potential": 176, "constitutions ranked by DFT": 1, "forms that DFT began to relax": 5}, "its_clusters_with_outer_waters": [{"hydrogen_bonds_given_to_the_outer_waters": 3, "hydrogen_bonds_taken_from_them": 6, "ωB97M-V_charge_on_them_e": -0.26, "ωB97M-V_chemical_potential_less_that_with_no_outer_waters_kJ_per_mol": -28.3}, {"hydrogen_bonds_given_to_the_outer_waters": 3, "hydrogen_bonds_taken_from_them": 6, "ωB97M-V_charge_on_them_e": -0.26, "ωB97M-V_chemical_potential_less_that_with_no_outer_waters_kJ_per_mol": -24.0}, {"hydrogen_bonds_given_to_the_outer_waters": 3, "hydrogen_bonds_taken_from_them": 6, "ωB97M-V_charge_on_them_e": -0.25, "ωB97M-V_chemical_potential_less_that_with_no_outer_waters_kJ_per_mol": -29.5}]}, {"species": "[Zn(H₃SiO₄)₂(H₂O)₃]", "spin": "singlet", "coordination_number": 5, "shape": "trigonal bipyramidal", "opposite_each_other": ["H₂O and O of H₃SiO₄"], "bonds_to_the_centre": [{"donor": "O of H₃SiO₄", "B3LYP-D4_lengths_Å": [1.99, 1.993], "ωB97M-V_bond_orders": [0.16, 0.17]}, {"donor": "H₂O", "B3LYP-D4_lengths_Å": [2.087, 2.13, 2.191], "ωB97M-V_bond_orders": [0.12, 0.11, 0.1]}], "ωB97M-V_charges_e": {"Zn": 1.57, "H₃SiO₄, on average": -0.86, "H₂O, on average": 0.05}, "the_ligands'_movable_protons_are_on": {"O": 6}, "most_positive_proton": {"on": "O", "ωB97M-V_charge_e": 0.438, "B3LYP-D4_bond_length_Å": 0.971}, "ωB97M-V_levels_eV": {"highest filled": -10.258, "lowest empty": 0.322}, "ωB97M-V_dipole_D": 21.12, "ωB97M-V_SMD_solvation_energy_kJ_per_mol": -258.0, "B3LYP-D4_zero_point_energy_kJ_per_mol": 446.1, "symmetry_number": 1, "searched": {"relaxations by the learned potential": 308, "constitutions ranked by DFT": 25, "forms that DFT began to relax": 9}, "other_forms": [{"form": "[Zn(H₃SiO₄)₂(H₂O)₄]", "spin": "singlet", "shape": "octahedral", "donors": {"O of H₃SiO₄": 2, "H₂O": 4}, "the_ligands'_movable_protons_are_on": {"O": 6}, "free_energy_above_it_with_no_outer_waters_kJ_per_mol": {"ωB97M-V": 5.9, "PBE0-D3(BJ)": 9.5, "r²SCAN-D4": 4.0, "LC-ωPBE-D3(BJ)": 11.8}}, {"form": "[Zn(H₃SiO₄)₂(H₂O)₂]", "spin": "singlet", "shape": "tetrahedral", "donors": {"O of H₃SiO₄": 2, "H₂O": 2}, "the_ligands'_movable_protons_are_on": {"O": 6}, "free_energy_above_it_with_no_outer_waters_kJ_per_mol": {"ωB97M-V": 1.1, "PBE0-D3(BJ)": -2.4, "r²SCAN-D4": 5.6, "LC-ωPBE-D3(BJ)": -5.8}}], "B3LYP-D4_harmonic_wavenumbers_cm⁻¹": "30 36 44 54 94 105 111 116 136 142 144 151 163 169 180 183 190 201 217 252 257 264 298 323 325 333 337 349 352 382 388 390 398 403 424 458 474 507 585 594 646 741 755 757 784 797 816 835 838 882 890 909 915 999 1002 1071 1135 1569 1578 1596 3383 3442 3476 3749 3750 3801 3802 3813 3815 3819 3827 3832", "B3LYP-D4_atoms_Å": "Zn 0.000 0.000 0.000; O 0.425 0.116 -1.941; Si 0.249 -1.076 -2.986; O -1.245 -1.745 -2.673; O 0.305 -0.633 -4.575; O 1.425 -2.217 -2.876; O 1.835 0.059 0.777; Si 3.089 -0.165 -0.178; O 4.547 0.092 0.553; O 3.034 0.769 -1.539; O 3.184 -1.727 -0.770; O -0.223 -1.988 0.732; O -0.646 1.702 1.020; O -2.107 -0.228 -0.556; H -2.066 -0.855 -1.315; H -0.150 1.914 1.828; H 2.064 -2.114 -2.132; H 2.110 0.737 -1.894; H 0.348 -2.182 1.493; H -0.406 -0.062 -4.902; H 4.629 0.878 1.113; H 3.121 -2.443 -0.121; H -1.588 -2.452 -3.239; H -1.586 1.740 1.263; H -2.671 -0.651 0.109; H -1.114 -2.280 0.985", "its_clusters_with_outer_waters": [{"hydrogen_bonds_given_to_the_outer_waters": 9, "hydrogen_bonds_taken_from_them": 7, "ωB97M-V_charge_on_them_e": 0.2, "B3LYP-D4_bonds_to_the_centre_Å": {"O of H₃SiO₄": [2.003, 2.021], "H₂O": [2.044, 2.088, 2.284]}, "ωB97M-V_chemical_potential_less_that_with_no_outer_waters_kJ_per_mol": -28.4}], "the_first_cluster's_B3LYP-D4_atoms_Å": "Zn 0.000 0.000 0.000; O 0.683 0.504 -1.815; Si 0.642 -0.463 -3.101; O -0.912 -0.964 -3.333; O 1.196 0.302 -4.440; O 1.586 -1.802 -2.880; O 1.804 -0.257 0.874; Si 3.176 -0.156 0.055; O 4.473 0.054 1.052; O 3.159 1.093 -1.030; O 3.468 -1.509 -0.858; O -0.607 -1.922 0.547; O -0.656 1.483 1.245; O -2.047 0.056 -1.012; H -1.840 -0.324 -1.898; H 0.091 2.029 1.609; H 2.335 -1.705 -2.241; H 2.282 1.059 -1.499; H -0.100 -2.233 1.337; H 0.853 1.218 -4.603; H 4.297 0.671 1.814; H 3.445 -2.359 -0.343; H -1.157 -1.927 -3.395; H -1.257 2.099 0.766; H -2.662 -0.572 -0.574; H -1.574 -2.020 0.715; O 3.460 -3.633 0.858; H 2.713 -3.353 1.433; H 4.260 -3.298 1.325; O 1.457 2.923 2.131; H 1.758 3.285 1.248; H 1.210 3.696 2.662; O 0.259 2.849 -4.717; H -0.622 2.878 -5.120; H 0.115 3.064 -3.761; O 2.276 3.660 -0.306; H 2.762 2.831 -0.510; H 1.478 3.595 -0.883; O 0.280 -3.791 -1.376; H 0.833 -3.190 -1.920; H -0.060 -3.199 -0.671; O -1.589 -3.563 -3.344; H -2.496 -3.685 -3.025; H -1.005 -3.788 -2.575; O 1.370 -2.410 2.287; H 1.623 -1.531 1.863; H 1.379 -2.270 3.245; O 0.114 3.115 -1.989; H -0.765 3.195 -1.564; H 0.313 2.140 -1.928; O 3.823 1.772 3.032; H 2.960 2.175 2.767; H 3.635 1.300 3.858; O -3.333 -1.858 0.563; H -3.825 -2.615 0.209; H -3.831 -1.571 1.345; O 5.638 -2.293 1.965; H 5.668 -2.269 2.934; H 5.278 -1.414 1.699; O -2.283 2.738 -0.577; H -2.430 1.805 -0.862; H -3.159 3.141 -0.483"}], "run_times": ["a search by a learned potential (OrbMol-v2, with a cheap continuum), with single points by B3LYP-D4 in C-PCM water in PySCF (24 atoms): 437 s on 16 vCPUs (AMD EPYC).", "relaxation of the likeliest forms by B3LYP-D4 in C-PCM water, in PySCF, 2 runs (21 to 24 atoms): 110 to 671 s each on 8 vCPUs (AMD EPYC).", "a search by a learned potential (OrbMol-v2, with a cheap continuum), with single points and forces by B3LYP-D4 in C-PCM water in PySCF, 3 runs (24 to 29 atoms): 255 to 532 s each on 16 vCPUs (Intel Xeon).", "a search by a learned potential (OrbMol-v2, with a cheap continuum), with single points by B3LYP-D4 in C-PCM water in PySCF, 2 runs (3 to 8 atoms): 18 to 67 s each on 8 vCPUs (AMD EPYC).", "relaxation of the likeliest forms by B3LYP-D4 in C-PCM water, in PySCF, 2 runs (3 to 8 atoms): 17 to 177 s each on 4 vCPUs (AMD EPYC).", "vibrations by B3LYP-D4 in C-PCM water, in PySCF, 2 runs (3 to 8 atoms): 5 to 91 s each on 4 vCPUs (AMD EPYC).", "def2-TZVPD single points in PySCF, in four functionals in SMD water, and in ωB97M-V also in C-PCM and a vacuum, 9 runs (3 to 24 atoms): 11 to 954 s each on 4 vCPUs (AMD EPYC, Intel Xeon).", "vibrations by B3LYP-D4 in C-PCM water, in PySCF, 4 runs (21 to 26 atoms): 525 to 1,178 s each on 16 vCPUs (AMD EPYC).", "a search of outer waters by a learned potential (OrbMol-v2, with a cheap continuum), 6 runs (44 to 65 atoms): 609 to 1,860 s each on 32 vCPUs (AMD EPYC, Intel Xeon).", "relaxation with outer waters by B3LYP-D4 in C-PCM water, in PySCF, 3 runs (60 to 65 atoms): 867 to 1,109 s each on 32 vCPUs (AMD EPYC).", "vibrations with outer waters by B3LYP-D4 in C-PCM water, in PySCF, 10 runs (44 to 62 atoms): 1,371 to 3,833 s each on 32 vCPUs (AMD EPYC, Intel Xeon).", "def2-TZVPD single points in PySCF, in three functionals in SMD water, 3 runs (60 to 65 atoms): 1,065 to 1,739 s each on 32 vCPUs (AMD EPYC).", "relaxation with outer waters by B3LYP-D4 in C-PCM water, in PySCF, 3 runs (44 atoms): 348 to 768 s each on 16 vCPUs (AMD EPYC, Intel Xeon).", "def2-TZVPD single points in PySCF, in three functionals in SMD water, 3 runs (44 atoms): 546 to 598 s each on 16 vCPUs (AMD EPYC, Intel Xeon).", "relaxation of the likeliest forms by B3LYP-D4 in C-PCM water, in PySCF (29 atoms): 1,150 s on 16 vCPUs (AMD EPYC).", "def2-TZVPD single points in PySCF, in four functionals in SMD water, and in ωB97M-V also in C-PCM and a vacuum, 4 runs (23 to 29 atoms): 506 to 1,236 s each on 8 vCPUs (AMD EPYC).", "vibrations by B3LYP-D4 in C-PCM water, in PySCF (29 atoms): 885 s on 32 vCPUs (AMD EPYC)."]}